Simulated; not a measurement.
{"formula": "BaAlSbS4", "space_group": "P2_1/m", "property": "band gap under pressure", "method": {"name": "r²SCAN+rVV10, from cells of slightly less and more volume with the shape and atoms relaxed, at 0 K", "program": "dft", "known_error": "In our tests of r²SCAN on nine mostly stiff crystals without moments, the gap's dE/d ln V was on average 1.0 eV from the measured one and its dE/dP 7 meV per GPa, though a soft crystal's error per GPa can be many times that."}, "notes": ["The slopes leave out spin–orbit coupling, which can change them.", "The remaining notes are on the crystal's structure and ground state.", "The gap in r²SCAN+rVV10 is typically 20 to 30% too narrow, by our tests."], "caution": "Some of these results are doubtful; see the notes after them.", "structure": {"cell": {"a": 6.981, "b": 6.728, "c": 8.405, "beta": 108.27}, "sites": [["Ba", "2e", 0.2354, 0.25, 0.4612], ["Al", "2e", 0.7588, 0.25, 0.8156], ["Sb", "2e", 0.2771, 0.25, 0.0089], ["S", "2e", 0.8927, 0.25, 0.6135], ["S", "2e", 0.9591, 0.25, 0.0852], ["S", "4f", 0.4613, 0.0057, 0.2238]], "relaxed_in": "r²SCAN+rVV10", "starting_structure": "a calculated one from the Alexandria database"}, "values": {"gap_slope_with_pressure_meV_per_GPa": null, "gap_slope_with_log_volume_eV": null, "least_direct_gap_slope_with_log_volume_eV": 0.76, "hydrostatic_bulk_modulus_GPa": 17.9}, "ground_state": {"method": "r²SCAN+rVV10", "program": "dft", "energy_above_hull_meV_per_atom": 84, "band_gap_eV": 2.54, "band_gap_with_spin_orbit_eV": 2.5, "magnetic_order": "none"}, "notes_on_the_results": {"notes": ["With 2% less and more volume (steps of 0.02 in ln V), and the shape and atoms relaxed, the pressure changes by +0.38 and −0.33 GPa, which is a bulk modulus of 17.9 GPa. Each 1% of volume changes a by 1.17%, b by 0.15% and c by −0.31%, and the angles too.", "The r²SCAN+rVV10 gap changes by −41 meV when squeezed and by +31 meV when stretched. Those make no single slope, as the top of the valence bands moves to another k-point when stretched. The squeezed side alone gives a dE/d ln V of 2.06 eV and the stretched side 1.54, and neither counts as a result.", "The least direct gap changes by −15 meV when squeezed and by +15 meV when stretched, so its dE/d ln V is 0.76 eV and its dE/dP is −42.2 meV per GPa.", "A slope of under 1 eV in the volume is within the method's error, so even its sign is unsure."]}, "run_times": {"this_property": ["r²SCAN+rVV10 relaxation in a fixed cell, 9 runs (14 atoms, 96 k-points): from 11 s (3 steps) to 35 s (6 steps) on 16 vCPUs, summing to 3.0 min.", "r²SCAN+rVV10 single point with band energies, 3 runs (14 atoms, 24 k-points, bands at 53 k-points): 8 to 9 s each on 16 vCPUs (AMD EPYC), summing to 25 s.", "Together these used 55 vCPU-minutes."]}}